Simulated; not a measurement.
{"formula": "Hg2Mo2TeO9", "space_group": "P2_1/c", "property": "relaxed structure and formation energy", "method": {"name": "r²SCAN", "program": "dft", "known_error": "On oxides and halides in our tests, it missed measured formation enthalpies by 0.07 eV per atom and volumes by 1% on average. Its competing phases and elements may have used any of our builds. Put on one zero, their energies agreed within 0.13 meV per atom in nine of ten, but about one magnetic run in fifty ended in another state."}, "notes": ["A learned potential took the relaxation's first steps, and DFT finished it. No distortion of lower symmetry was looked for, except any that an order of spins or orbitals brings, so the crystal may be unstable against one.", "The values with spin–orbit coupling rest on a further run, with no atom moved. All the others leave it out.", "The hull is built from a list of measured and predicted phases of these elements, in the same method. Most of those were relaxed by a learned potential and then loosely by DFT, which in a few left the potential's cell as it was.", "In our tests the cohesive energies of 22 transition metals missed by 0.4 eV per atom on average, and a compound carries its elements' errors in proportion.", "A label such as Hg1 counts that element's sites, in the structure's order.", "Our list of phases has no other structure of this formula, so none was compared.", "The gap in r²SCAN is typically 20 to 30% too narrow, by our tests."], "values": {"formation_energy_eV_per_atom": -1.51, "energy_above_hull_meV_per_atom": 3, "cohesive_energy_eV_per_atom": 4.37, "band_gap_eV": 2.29, "gap_is_direct": false, "least_direct_gap_eV": 2.33, "density_g_per_cm3": 6.79, "volume_Å3_per_atom": 15.1, "magnetic_order": "none", "formation_energy_with_spin_orbit_eV_per_atom": -1.502, "band_gap_with_spin_orbit_eV": 2.27, "least_direct_gap_with_spin_orbit_eV": 2.32, "dimensions_of_bonding": 3, "is_polar": false, "nearest_neighbours_Å": {"Mo–O": 1.7, "Te–O": 1.88, "Hg–O": 2.16}, "neighbours": {"Hg1": "3 O (1 at 2.18, 1 at 2.50 and 1 at 2.77 Å) and 1 Hg at 2.56 Å [HgO₃, with angles of 80, 94 and 97°; 1 more O at 2.97 Å]", "Hg2": "3 O (1 at 2.16, 1 at 2.77 and 1 at 2.78 Å) and 1 Hg at 2.56 Å [HgO₃, with angles of 67, 81 and 123°; 1 more O at 2.92 Å]", "Mo1": "6 O (4 at 1.70 to 1.91 and 2 at 2.29 to 2.35 Å) [MoO₆ octahedron, uneven bonds, angles 71 to 104°]", "Mo2": "6 O (2 at 1.71 to 1.72, 3 at 1.94 to 2.14 and 1 at 2.46 Å, the nearest two 104° apart) [MoO₆ octahedron, uneven bonds, angles 71 to 104°]", "Te": "4 O (1 at 1.88, 1 at 1.92 and 2 at 2.08 Å)", "O1, O2 and O6": "1 Mo at 1.70 to 1.72 Å and 1 Hg at 2.77 to 2.78 Å (Mo–O–Hg 103 to 145°)", "O3": "1 Mo at 1.76 Å and 1 Hg at 2.18 Å (Mo–O–Hg 156°)", "O4": "1 Mo at 1.91 Å, 1 Te at 2.08 Å (Mo–O–Te 110°) and 1 Hg at 2.50 Å", "O5": "1 Te at 1.88 Å, 1 Hg at 2.16 Å (Te–O–Hg 121°) and 1 Mo at 2.46 Å", "O7": "2 Mo at 1.89 and 1.94 Å (135° apart)", "O8": "2 Mo at 1.98 and 2.35 Å and 1 Te at 2.08 Å", "O9": "1 Te at 1.92 Å and 2 Mo at 2.14 and 2.29 Å"}, "shortest_distances_of_other_pairs_Å": {"Mo–Mo": 3.54, "Hg–Mo": 3.59}, "lowest_mixture_of_other_formulas": [{"formula": "Hg2Mo2O7", "space_group": "P-1", "share_of_atoms": 0.393, "formation_energy_eV_per_atom": -1.637, "structure_is_from": "the Materials Project"}, {"formula": "MoTe2O7", "space_group": "P2_1/c", "share_of_atoms": 0.357, "formation_energy_eV_per_atom": -1.471, "structure_is_from": "the Materials Project"}, {"formula": "Hg2MoO4", "space_group": "C2/c", "share_of_atoms": 0.25, "formation_energy_eV_per_atom": -1.379, "structure_is_from": "the Materials Project"}], "energy_above_that_mixture_meV_per_atom": 3}, "structure": {"cell": {"a": 9.625, "b": 7.745, "c": 11.361, "beta": 93.01}, "sites": [["Hg", "4e", 0.0457, 0.1502, 0.0749], ["Hg", "4e", 0.155, 0.5281, 0.3118], ["Mo", "4e", 0.2518, 0.0509, 0.3756], ["Mo", "4e", 0.3361, 0.7378, 0.5948], ["Te", "4e", 0.4264, 0.2124, 0.6959], ["O", "4e", 0.1079, 0.5738, 0.848], ["O", "4e", 0.1608, 0.7345, 0.1125], ["O", "4e", 0.1965, 0.2006, 0.4802], ["O", "4e", 0.2338, 0.1843, 0.234], ["O", "4e", 0.3458, 0.5051, 0.2217], ["O", "4e", 0.3435, 0.563, 0.5039], ["O", "4e", 0.3672, 0.5848, 0.979], ["O", "4e", 0.3771, 0.6236, 0.7489], ["O", "4e", 0.4507, 0.2077, 0.3558]], "relaxed_in": "r²SCAN", "before_relaxation": {"source": "a calculated one from the Materials Cloud three-dimensional crystals database, as copied in the data set Massive Atomic Diversity", "space_group": "P2_1/c", "cell": {"a": 9.536, "b": 7.741, "c": 11.291, "beta": 93.24}, "sites": [["Hg", "4e", 0.0445, 0.1527, 0.068], ["Hg", "4e", 0.152, 0.5306, 0.3114], ["Mo", "4e", 0.2518, 0.0493, 0.372], ["Mo", "4e", 0.3358, 0.7368, 0.5929], ["Te", "4e", 0.4262, 0.2101, 0.6907], ["O", "4e", 0.1039, 0.5735, 0.8453], ["O", "4e", 0.1573, 0.7376, 0.1086], ["O", "4e", 0.1994, 0.1975, 0.4811], ["O", "4e", 0.229, 0.1853, 0.2311], ["O", "4e", 0.3409, 0.5144, 0.2183], ["O", "4e", 0.3448, 0.5613, 0.5007], ["O", "4e", 0.3697, 0.5881, 0.976], ["O", "4e", 0.3733, 0.6185, 0.7479], ["O", "4e", 0.4509, 0.2073, 0.3568]]}}, "notes_on_the_results": {"notes": ["Through its 3 O, Hg1 shares corners with 3 Mo and 1 Te. Through its 3 O, Hg2 shares an edge with 1 Mo, and corners with 1 Mo and 1 Te. Through its 6 O, Mo1 shares an edge with 1 Te, and corners with 3 Hg, 3 Mo (Mo–O–Mo 135 to 151°) and 1 Te. Through its 6 O, Mo2 shares edges with 1 Hg and 1 Te, and corners with 1 Hg, 3 Mo (Mo–O–Mo 135 to 151°) and 1 Te. Through its 4 O, Te shares edges with 2 Mo, and corners with 2 Hg and 2 Mo.", "The formation energy is relative to solid Hg, bcc Mo, trigonal Te and O₂ molecules.", "No moments survive from a start with parallel spins.", "The band gap is indirect, from the zone-boundary point k = (0.5, 0, 0) to a point near k = (0.44, 0.28, −0.33). At their nearest, the two edges' k-points lie 0.30 Å⁻¹ apart. The least direct gap lies at the zone-boundary point k = (0.5, 0, 0). Here k is in the reciprocal axes of the conventional cell."]}, "run_times": {"relaxation_and_ground_state": ["The learned potential PET-MAD, first guess at the structure, which DFT may not use (56 atoms): 23 s on 4 vCPUs (AMD EPYC).", "r²SCAN single point, 2 runs (56 atoms): 38 s (48 k-points) and 48 s (18 k-points, spin-polarised) on 16 vCPUs (Intel Xeon).", "r²SCAN single point (56 atoms, 8 k-points): 42 s on 4 vCPUs (Intel Xeon).", "r²SCAN relaxation (56 atoms, 18 k-points, 8 steps): 49 s on 16 vCPUs (Intel Xeon).", "r²SCAN single point with band energies, 3 runs (56 atoms, 18 k-points): from 40 s (bands at 59 k-points) to 82 s (bands at 36 k-points) on 16 vCPUs, summing to 2.8 min.", "r²SCAN+SOC single point with band energies (56 atoms, 8 k-points, bands at 15 k-points): 96 s on 16 vCPUs (Intel Xeon).", "Together these used 1.8 vCPU-hours."]}}